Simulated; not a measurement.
{"formula": "Ca12Ag6Al", "space_group": "Im-3", "property": "orbital make-up of the electronic states", "method": {"name": "r²SCAN, with Löwdin's projections of the states", "program": "our DFT code", "known_error": "In our tests on 61 crystals, our DFT code and VASP agreed within 0.05 eV on a centre and 1 point on a share nine times in ten, but another choice of orbitals often changes a share by 10 to 60% of itself, and typically moves a centre by 0.1 eV, or by 0.3 for an early metal's d and 0.7 for a metal's p."}, "notes": ["Our DFT code projects the states on free atoms' orbitals, made orthogonal by Löwdin's method, and our own script averages over energy, so counts and shares are approximate.", "A shell's centre is the mean energy of the middle 80% of its filled states, over all its element's atoms, and its marks are the means around their 10% and 90% points. Its count includes its share of the bonds, so a formally empty shell has one too.", "Energies are from the Fermi level, and states are counted down to −12 eV, or −17 for Al 3p. A shell may have gaps between its marks, so its centre is a mean and needn't be a level. Weight in a distant band can pull a mark far out, and the centre too.", "Densities of states are of both spins, and are converged to about 5%, except beside narrow peaks and in dips. Those at the Fermi level are averaged over about 0.1 eV, so beside a steep edge they take in its tail.", "The empty d shell of Ca is projected on for the shares, and not for the counts.", "The d shell of Ca is wide enough to take in part of the neighbours' states, so its weight at the Fermi level can be too high."], "caution": "Some of these results are doubtful; see the notes after them.", "structure": {"cell": {"a": 10.496}, "sites": [["Ca", "24g", 0, 0.1811, 0.2904], ["Ag", "12e", 0.1302, 0, 0.5], ["Al", "2a", 0, 0, 0]], "relaxed_in": "r²SCAN", "starting_structure": "a calculated one from the Alexandria database"}, "values": {"filled_shells": {"Ag 4d": {"electrons_per_atom": 9.9, "centre_eV": -5.12, "lower_mark_eV": -5.7, "upper_mark_eV": -4.6}, "Al 3p": {"electrons_per_atom": 3.7, "centre_eV": -1.0, "lower_mark_eV": -2.1, "upper_mark_eV": -0.2}}, "states_at_the_fermi_level_per_eV_per_atom": 0.75, "mean_states_per_eV_per_atom_in_ranges_from_the_fermi_level": {"−1.5 to 0 eV": 0.51, "−0.3 to 0 eV": 0.64, "0 to 0.3 eV": 0.79, "0 to 1.5 eV": 0.77}, "shares_at_the_fermi_level_percent": {"Ca 3d": 52, "Al 3p": 7, "Ag 4d": 1, "the rest": 41}, "states_at_the_fermi_level_per_eV_per_atom_of_its_element": {"Ca 3d": 0.61, "Ag 4d": 0.021, "Al 3p": 1.01}}, "ground_state": {"method": "r²SCAN", "program": "our DFT code", "energy_above_hull_meV_per_atom": 52, "magnetic_order": "none"}, "notes_on_the_results": {"notes": ["Within 1.5 eV of the Fermi level the density of states, per eV and atom and averaged over about 0.1 eV, is highest (1.38) at the upper end of that range. Within 1.5 eV of the Fermi level it is lowest (0.26) at −1.15 eV.", "The rest of the states lies in shells that aren't named, such as most elements' outer s, or in no orbital, as between the atoms. At the Fermi level it is so large that the named shells are a poor description. Most metals' empty p shells aren't projected on, so their neighbours' counts and shares take in part of that weight."]}, "run_times": {"this_property": ["Our DFT code, r²SCAN single point with density of states, 2 runs (19 atoms, 5×5×5 k-mesh, 9×9×9 k-mesh for the density of states): 44 to 53 s each on 16 vCPUs (Intel Xeon).", "Of these, the runs added for the analysis of the shells (methods run: r²SCAN) used 12 vCPU-minutes.", "Of these, the runs added for the analysis of the Fermi level (methods run: r²SCAN) used 14 vCPU-minutes.", "A calculation may also rest on runs that weren't added for it."]}}